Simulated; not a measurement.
{"what": "The passage of one Pd atom through monolayer 1H-MoTe₂ with one Mo vacancy.", "series": ["Metals through monolayer 1H-MoTe₂ with one Mo vacancy (the metal changes)", "Pd through openings in monolayer 1H-MoTe₂ (the opening changes)", "Pd through sheets with one metal vacancy (the sheet changes)"], "method": "Plane-wave PAW DFT in our DFT code, with a smooth cutoff about 450 eV, Gaussian smearing of 0.01 eV, a dipole correction and a search for lower electronic states at each minimum and top. Structures, and every value that names no other method, are from r²SCAN+rVV10 on Γ alone, at its own lattice constant. The values of HSE06+rVV10, rev-vdW-DF2, RPBE are single points at those structures, and not their own minima or saddles. HSE06's rVV10 has our DFT code's own fitted damping. RPBE has no dispersion. Each value under energies includes the change that r²SCAN+rVV10 gave on a Γ-centred 3×3 k-mesh. The periodic cell is neutral, with one guest, and the sheet free-standing, with no substrate, metal film or field. Energies are static, with no zero-point or thermal terms, and with collinear spin and no spin–orbit coupling.", "search": "The learned potential PET-MAD-S 1.6 proposed the structures: it dropped the atom on up to ten spots of each face (or of one, where they're alike) and put it at 16 random places in the sheet, all within 2.6 Å of the defect's middle, and relaxed 2 ways through, of which 1 had its minima relaxed in DFT. The minima and tops given here were then relaxed in r²SCAN+rVV10, with every atom free and the cell fixed, the tops by a climbing elastic band. The atom was also dropped into the widest channel in r²SCAN+rVV10 itself. The path is the lowest over all those hops, which may be joined through copies by symmetry. Hops that looked far lower than the highest weren't climbed. No path was tried on which the atom stays behind in place of one of the sheet's, so a lower route may exist. The landings and the path were chosen on the coarser k-mesh. In choosing the deepest minimum, one more within 0.15 eV of the lowest was also compared on the finer one.", "lab_check": "The barriers are unchecked, as we found no measured one for a metal's passage through a known opening. Against related measurements, mostly on supported sheets or bulk crystals, r²SCAN+rVV10 missed two of our marks. Taking a top under the free atom's energy plus 0.3 eV as passable, it gave 4 of 5 reported outcomes (3 of them inferred with DFT's help), but not the only one that was blocked, Au at bilayer silica. For K on graphene it gave a binding 46% (0.46 eV) stronger, and a height just over 7% lower, than those on graphite, against marks of 25% and 7%. It met our marks on 6 bond lengths in graphene's holes (1.2% off on average; 4 are EXAFS fits of N-doped carbon powders) and on adatoms' sites and magnetism (5 of 6 right, but not Co's site).", "known_errors": "The search can miss a lower path or minimum. A second one, with other random starts and twice the effort, moved 5 of 58 random cases' barriers by over 0.1 eV: one down by 0.4 eV (53%), and four up by 8 to 14%. Another learned potential led DFT to a barrier over 0.1 eV lower in 2 of 27 (by 4 to 5%), and to such a deeper minimum in 1 of 28 (by 7% of its binding). Cells about twice as large moved 10 barriers by 0.05 eV on average (1.5% of their mean, but 45% of the smallest), and their binding energies by up to 7%, though the cases that depend most on the k-mesh weren't among them. In 4 cases VASP, on the same structures, differed by up to 0.02 eV in the barrier (at most 8%) and up to 0.13 eV in the binding energy (29% of that one).", "definitions": "A minimum counts if the guest has pulled none of the sheet's atoms from its place and lies within 3.4 Å of the defect's axis, or else only where no other was found. A landing is the lowest such one that an atom dropped from that side relaxed into, which can lie within the sheet, or at which the proposed paths stopped at over 2.3 Å from the middle on that side, if the way from there has the same top. A barrier is the path's top over that landing, so it leaves out the energy to get away again afterwards. The binding energy is the free atom's and the empty sheet's, less that of the deepest minimum that counts, which needn't lie on the path. A height is over the sheet's middle plane, as that lies about the atom. The solid metal is fcc Pd.", "empty_sheet": {"cell": "Te42Mo20", "unstrained_lattice_constant_A": 3.54, "faces_are_alike": true, "widest_straight_channel_radius_to_the_nuclei_A": 2.06, "cell_moment_muB": {"r²SCAN+rVV10": 4.0, "HSE06+rVV10": 4.0, "rev-vdW-DF2": 4.0, "RPBE": 4.0}, "highest_filled_and_lowest_empty_level_from_the_upper_vacuum_eV": {"r²SCAN+rVV10": [-4.87, -4.43], "HSE06+rVV10": [-5.09, -4.28]}, "about": "This is the lowest form that was found from starts near the plain cut. One whose atoms have hopped to other sites could be lower.", "largest_move_as_the_opening_relaxed_A": 0.32}, "free_atom_moment_muB": {"r²SCAN+rVV10": 0.0, "HSE06+rVV10": 0.0, "rev-vdW-DF2": 0.0, "RPBE": 0.0}, "outcome": "A trap lies on the path, out of which the atom has to climb about 2.8 eV in r²SCAN+rVV10, more than the barrier from above. In r²SCAN+rVV10 the opening holds the atom 3.3 eV more tightly than the perfect sheet does, so getting away costs more than passing.", "energies": {"barrier_from_above_eV": {"r²SCAN+rVV10": 0.18, "HSE06+rVV10": 0.34, "rev-vdW-DF2": 0.18, "RPBE": 0.15}, "binding_energy_eV": {"r²SCAN+rVV10": 6.22, "HSE06+rVV10": 6.06, "rev-vdW-DF2": 5.67, "RPBE": 4.62}, "top_over_the_free_atom_eV": {"r²SCAN+rVV10": -3.48, "HSE06+rVV10": -3.02, "rev-vdW-DF2": -3.16, "RPBE": -2.31}, "top_over_the_deepest_minimum_eV": {"r²SCAN+rVV10": 2.74, "HSE06+rVV10": 3.05, "rev-vdW-DF2": 2.51, "RPBE": 2.31}, "deepest_minimum_over_the_solid_metal_eV": {"r²SCAN+rVV10": -1.78}, "top_over_the_solid_metal_eV": {"r²SCAN+rVV10": 0.96}, "deepest_minimum_over_an_adatom_on_the_perfect_sheet_eV": {"r²SCAN+rVV10": -3.34, "HSE06+rVV10": -3.55, "rev-vdW-DF2": -3.14, "RPBE": -2.86}, "top_over_an_adatom_on_the_perfect_sheet_eV": {"r²SCAN+rVV10": -0.6, "HSE06+rVV10": -0.51, "rev-vdW-DF2": -0.63, "RPBE": -0.55}}, "agreement": {"barrier_from_above": "The 4 functionals span 0.19 eV (106% of r²SCAN+rVV10's value), and agree on the sign.", "binding_energy": "The 4 functionals span 1.60 eV (26% of r²SCAN+rVV10's value), and agree on the sign.", "top_over_the_free_atom": "The 4 functionals span 1.17 eV (34% of r²SCAN+rVV10's value), and agree on the sign."}, "landing_from_above": {"height_A": 2.48, "nearest_neighbours_A": {"Te": [2.5, 2.5, 2.5]}, "guest_hirshfeld_moment_muB": 0.0, "guest_bader_charge_e": -0.19, "largest_move_of_a_sheet_atom_A": 0.53, "cell_moment_muB": {"r²SCAN+rVV10": 2.0, "HSE06+rVV10": 2.0, "rev-vdW-DF2": 2.0, "RPBE": 2.0}, "highest_filled_and_lowest_empty_level_from_the_upper_vacuum_eV": {"r²SCAN+rVV10": [-4.71, -4.35], "HSE06+rVV10": [-5.04, -4.33]}}, "deepest_minimum": {"height_A": -0.0, "nearest_neighbours_A": {"Te": [2.66, 2.66, 2.67, 2.67, 2.75, 2.75]}, "guest_hirshfeld_moment_muB": 0.06, "guest_bader_charge_e": -0.21, "largest_move_of_a_sheet_atom_A": 0.15, "cell_moment_muB": {"r²SCAN+rVV10": 2.0, "HSE06+rVV10": 2.0, "rev-vdW-DF2": 2.0, "RPBE": 2.0}, "highest_filled_and_lowest_empty_level_from_the_upper_vacuum_eV": {"r²SCAN+rVV10": [-4.75, -4.29], "HSE06+rVV10": [-5.09, -4.16]}}, "top_of_the_path": {"height_A": 2.1, "nearest_neighbours_A": {"Te": [2.47, 2.5, 2.51]}, "guest_hirshfeld_moment_muB": 0.01, "guest_bader_charge_e": -0.22, "largest_move_of_a_sheet_atom_A": 0.72, "cell_moment_muB": {"r²SCAN+rVV10": 2.0, "HSE06+rVV10": 2.0, "rev-vdW-DF2": 0.0, "RPBE": 0.0}, "highest_filled_and_lowest_empty_level_from_the_upper_vacuum_eV": {"r²SCAN+rVV10": [-4.84, -4.56], "HSE06+rVV10": [-5.13, -4.57]}, "energy_of_bending_the_sheet_alone_eV": 0.97}, "path": {"about": "From above to below, in r²SCAN+rVV10, without the finer mesh. Energies count from the landing from above, and the images' include the smearing's entropy.", "steps": [{"minimum_eV": 0.0, "height_A": 2.48, "nearest_neighbours_A": {"Te": [2.5, 2.5, 2.5]}}, {"hop": "climbed", "top_eV": 0.19, "images_height_A": [2.48, 2.1, 1.0, 0.3, -0.0], "images_eV": [0.0, 0.19, -0.68, -2.31, -2.58], "images_cell_moment_muB": [2.0, 2.0, 2.0, 2.0, 2.0]}, {"minimum_eV": -2.58, "height_A": -0.0, "nearest_neighbours_A": {"Te": [2.66, 2.66, 2.67, 2.67, 2.75, 2.75]}}, {"hop": "a copy of another by symmetry", "top_eV": 0.19, "images_height_A": [0.0, -0.3, -1.0, -2.1, -2.48], "images_eV": [-2.58, -2.31, -0.68, 0.19, 0.0], "images_cell_moment_muB": [2.0, 2.0, 2.0, 2.0, 2.0]}, {"minimum_eV": 0.0, "height_A": -2.48, "nearest_neighbours_A": {"Te": [2.5, 2.5, 2.5]}}], "crosses_this_far_from_the_axis_A": 0.2}, "structures": {"about": "Cartesian positions in Å, from r²SCAN+rVV10, of the guest and of 24 of the sheet's atoms about its way.", "cell": [[15.928, 3.065, 0.0], [-10.619, 12.261, 0.0], [0.0, 0.0, 18.0]], "empty": ["Te 1.80 -1.00 1.67", "Te 1.80 -1.00 -1.67", "Mo -1.86 3.22 0.00", "Te 0.00 1.91 1.51", "Te 0.00 1.90 -1.51", "Mo 3.71 -0.03 0.00", "Te 5.37 -1.05 1.85", "Te 5.37 -1.05 -1.85", "Mo 1.85 3.23 0.00", "Te 3.54 2.03 1.79", "Te 3.54 2.03 -1.79", "Te -3.57 -4.09 1.83", "Te -3.57 -4.09 -1.83", "Mo -1.83 -3.14 0.00", "Te 0.00 -4.06 1.80", "Te 0.00 -4.06 -1.80", "Mo -3.72 -0.03 0.00", "Te -1.80 -1.00 1.67", "Te -1.80 -1.00 -1.67", "Te -3.55 2.03 1.79", "Te -3.55 2.03 -1.79", "Mo 1.83 -3.14 0.00", "Te 3.58 -4.09 1.83", "Te 3.57 -4.09 -1.83"], "landing_from_above": ["Pd -0.02 0.00 2.61", "Te 2.04 -1.15 1.75", "Te 1.70 -0.98 -1.44", "Mo -1.82 3.30 0.02", "Te 0.01 2.36 1.79", "Te 0.01 1.93 -1.41", "Mo 3.76 0.03 0.02", "Te 5.40 -1.07 1.85", "Te 5.33 -1.05 -1.87", "Mo 1.89 3.23 0.02", "Te 3.56 2.07 1.82", "Te 3.52 2.05 -1.81", "Te -3.64 -4.15 1.86", "Te -3.60 -4.10 -1.89", "Mo -1.92 -3.25 0.01", "Te 0.01 -4.06 1.78", "Te 0.01 -4.04 -1.78", "Mo -3.82 -0.07 0.01", "Te -2.05 -1.17 1.74", "Te -1.72 -0.98 -1.42", "Te -3.52 2.02 1.76", "Te -3.49 2.01 -1.75", "Mo 1.93 -3.23 0.01", "Te 3.63 -4.16 1.86", "Te 3.60 -4.11 -1.88"], "deepest_minimum": ["Pd 0.00 -0.21 0.00", "Te 1.87 -1.02 1.72", "Te 1.87 -1.02 -1.72", "Mo -1.80 3.28 0.00", "Te 0.00 2.01 1.61", "Te 0.00 2.01 -1.62", "Mo 3.76 -0.01 0.00", "Te 5.38 -1.06 1.87", "Te 5.38 -1.06 -1.87", "Mo 1.85 3.22 0.00", "Te 3.55 2.05 1.79", "Te 3.55 2.05 -1.79", "Te -3.58 -4.10 1.83", "Te -3.58 -4.10 -1.83", "Mo -1.84 -3.15 0.00", "Te 0.01 -4.07 1.79", "Te 0.01 -4.07 -1.79", "Mo -3.78 -0.10 0.00", "Te -1.88 -1.03 1.71", "Te -1.88 -1.03 -1.71", "Te -3.52 2.02 1.74", "Te -3.52 2.02 -1.74", "Mo 1.84 -3.13 0.00", "Te 3.58 -4.10 1.83", "Te 3.58 -4.10 -1.83"], "top_of_the_path": ["Pd 0.04 -0.27 2.28", "Te 2.34 -1.23 2.08", "Te 1.72 -0.94 -1.38", "Mo -1.82 3.27 -0.02", "Te -0.04 2.19 1.78", "Te -0.04 1.93 -1.54", "Mo 3.76 0.00 0.05", "Te 5.50 -1.05 1.83", "Te 5.35 -1.05 -1.85", "Mo 1.83 3.16 0.01", "Te 3.55 2.06 1.81", "Te 3.50 2.00 -1.80", "Te -3.63 -4.14 1.82", "Te -3.53 -4.06 -1.83", "Mo -1.85 -3.14 0.07", "Te 0.00 -4.07 1.87", "Te 0.02 -3.99 -1.72", "Mo -3.84 -0.06 -0.03", "Te -2.24 -1.14 1.90", "Te -1.76 -0.92 -1.49", "Te -3.54 2.03 1.72", "Te -3.53 2.03 -1.80", "Mo 1.88 -3.15 0.11", "Te 3.66 -4.18 1.85", "Te 3.55 -4.07 -1.79"]}, "run_times": ["relaxation with r²SCAN+rVV10 in our DFT code (3 atoms): 9 s on 8 vCPUs (AMD EPYC).", "starting structures, relaxed by the learned potential PET-MAD-S 1.6 (62 atoms): 40 s on 4 vCPUs (AMD EPYC).", "r²SCAN+rVV10 relaxations in our DFT code, with searches for lower electronic states, 27 runs (62 to 63 atoms): 270 to 1,403 s each on 16 vCPUs (AMD EPYC).", "a search for resting places and paths, by the learned potential PET-MAD-S 1.6 (63 atoms): 232 s on 8 vCPUs (AMD EPYC).", "r²SCAN+rVV10 climbing elastic band in our DFT code, with a search for lower electronic states at its top (63 atoms): 2,230 s on 16 vCPUs (AMD EPYC).", "single points in our DFT code, with searches for lower electronic states, by r²SCAN+rVV10, rev-vdW-DF2, RPBE, 6 runs (1 to 63 atoms): 143 to 2,468 s each on 16 vCPUs (AMD EPYC, AMD EPYC 9755).", "HSE06+rVV10 single point in our DFT code, started from r²SCAN+rVV10's, with searches for lower electronic states, 5 runs (1 to 63 atoms): 25 to 105 s each on one H200.", "single points in our DFT code, with searches for lower electronic states, by r²SCAN+rVV10 (62 atoms): 219 s on 16 vCPUs (AMD EPYC).", "r²SCAN+rVV10 relaxation of the solid metal in our DFT code (1 atoms): 8 s on 8 vCPUs (AMD EPYC)."]}